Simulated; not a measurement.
{"formula": "Y2ScInS6", "space_group": "R3", "property": "point defect", "of": {"defect": "N on S's site", "site": ["S", "9b", 0.0427, 0.684, 0.2684]}, "method": {"name": "HSE06 supercell at one k-point, with the atoms held where r²SCAN left them after a search in PBEsol, and corrected for its size", "program": "VASP 6.6.1, with our DFT code for the band gap and the permittivities, and pydefect 0.10.1 for the correction"}, "notes": ["The remaining notes are on the crystal's structure and ground state.", "The gap in r²SCAN is typically 20 to 30% too narrow, by our tests."], "caution": "Some of these results are doubtful; see the notes after them.", "structure": {"cell": {"a": 6.731, "c": 17.961}, "sites": [["Y", "3a", 0, 0, 0], ["Y", "3a", 0, 0, 0.4954], ["Sc", "3a", 0, 0, 0.6978], ["In", "3a", 0, 0, 0.2024], ["S", "9b", 0.0415, 0.348, 0.7683], ["S", "9b", 0.0427, 0.684, 0.2684]], "relaxed_in": "r²SCAN", "starting_structure": "a calculated one from the Alexandria database"}, "values": {"host_band_gap_eV": 2.65, "stable_charges": null, "transition_levels": [{"charges": "+3/+1", "above_valence_band_eV": null, "below_conduction_band_eV": null}, {"charges": "+1/-1", "above_valence_band_eV": 1.17, "below_conduction_band_eV": 1.47}]}, "ground_state": {"method": "r²SCAN", "program": "our DFT code", "energy_above_hull_meV_per_atom": 52, "magnetic_order": "none"}, "notes_on_the_results": {"notes": ["Charges from +3 to −1 were calculated, in a supercell of 50 atoms whose images lie 9.8 Å apart. There, at one mean-value k-point, away from Γ, VASP relaxed 18 defect structures with PBEsol, and then, with r²SCAN, the best at each charge that the defect held. A relaxation stops, often at its first step in the second functional, once it is predicted to gain under 4 meV more in the first or 8 meV in the second, and that gain is counted. One that runs out of steps may have up to 50 meV left. The size correction (after Kumagai and Oba) uses a static permittivity of 18 to 20 by axis. Of two sites it is on the one that is lowest at a charge of −1, by 0.03 eV in PBEsol. Its other charges were started only there, and on another site its levels may differ.", "VASP then ran HSE06 on five of the defect's structures and on the perfect cell, with the atoms held. Those are the states that were stable in r²SCAN or might become so, and the hybrid hasn't tested any other charge. The valence-band top is the perfect cell's highest level, moved by r²SCAN's step from its k-point to the true top, and the gap of 2.6 eV is HSE06's by our DFT code.", "As the Fermi level rises through the gap, the defect's charge seems to go from +3 to +1, then −1. (+3/+1) isn't settled: at a charge of +2, its electron might trap itself in so polar a crystal, and no distortion that would trap it was calculated. Whatever that state's energy, the charges +3 and +1 cross 0.68 eV above the valence-band top and 1.96 eV below the conduction-band bottom. The charge of +1 may not be stable at all, since the state at a charge of +2 may lie lower. (+1/−1) lies 1.17 eV above the valence-band top and 1.47 eV below the conduction-band bottom. It takes more than one electron at once (negative U), and there the charge 0 lies 0.82 eV higher.", "Counting from the valence-band top, the study from r²SCAN's energies, in the same gap, has (+3/+1) unsettled at 0.58 eV; (+1/−1) at 1.02 eV.", "At a charge of −1, it has 1 Sc at 2.14 Å, 1 In at 2.21 Å and 2 Y at 2.30 to 2.36 Å, where S had 1 In at 2.57 Å, 1 Sc at 2.65 Å and 2 Y at 2.71 to 2.78 Å, and lies 0.3 Å off the site. At a charge of +1, it has 1 S at 1.77 Å, 1 Sc at 2.14 Å and 2 Y at 2.33 to 2.41 Å, where S had 1 In at 2.57 Å, 1 Sc at 2.65 Å and 2 Y at 2.71 to 2.78 Å (of which 1 In is now 4.44 Å away), and lies 1.4 Å off the site. At a charge of +3, it has 2 S at 1.77 to 1.81 Å, 1 Sc at 2.17 Å and 1 Y at 2.45 Å, where S had 1 In at 2.57 Å, 1 Sc at 2.65 Å and 2 Y at 2.71 to 2.78 Å (of which 1 Y is now 3.54 Å away and 1 In is now 5.13 Å away), and lies 2.1 Å off the site.", "At a charge of +3 it has moved so far that it is really an interstitial beside a vacancy. Only the nearest neighbours are listed, so longer bonds may be left out.", "HSE06 often makes so wide a gap too narrow, by a few tenths of an eV or, in the widest, by over 2 eV, so levels may lie further from one edge or both than is given, and one just inside the true gap may be missed."], "on_the_method": {"known_error": "Only two deep acceptors' levels were checked, which were 0.06 and 0.13 eV deeper than measured."}}, "run_times": {"this_property": ["Our DFT code, r²SCAN single point (10 atoms, 50 k-points): 8 s on 4 vCPUs (Intel Xeon).", "Our DFT code, HSE06 single point with band energies (10 atoms, 50 k-points, bands at 2 k-points): 43 s on 16 vCPUs (AMD EPYC).", "Our DFT code, r²SCAN single point with band energies (10 atoms, 98 k-points, bands at 4 k-points): 13 s on 4 vCPUs (Intel Xeon).", "Our DFT code, r²SCAN DFPT Γ-point phonons, permittivity and Born charges with their ground state (10 atoms, 4×4×4 k-mesh, further k-points of its own for the field's response): 39 s on 16 vCPUs (Intel Xeon).", "pydefect, finite-size charge corrections, 31 runs: 2 to 5 s each on 4 vCPUs, summing to 82 s.", "Its runs, timed or not, include those on the perfect crystal, and the semilocal search for the defect's structures."]}}